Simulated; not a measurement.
{"formula": "Pd15Sn4Bi", "space_group": "P4/mmm", "property": "orbital make-up of the electronic states", "method": {"name": "r²SCAN, with Löwdin's projections of the states", "program": "our DFT code", "known_error": "In our tests on 61 crystals, our DFT code and VASP agreed within 0.05 eV on a centre and 1 point on a share nine times in ten, but another choice of orbitals often changes a share by 10 to 60% of itself, and typically moves a centre by 0.1 eV, or by 0.3 for an early metal's d and 0.7 for a metal's p."}, "notes": ["Our DFT code projects the states on free atoms' orbitals, made orthogonal by Löwdin's method, and our own script averages over energy, so counts and shares are approximate.", "A shell's centre is the mean energy of the middle 80% of its filled states, over all its element's atoms, and its marks are the means around their 10% and 90% points. Its count includes its share of the bonds, so a formally empty shell has one too.", "Energies are from the Fermi level, and states are counted down to −12 eV, or −17 for Sn 5s, Sn 5p, Bi 6s and Bi 6p. A shell may have gaps between its marks, so its centre is a mean and needn't be a level. Weight in a distant band can pull a mark far out, and the centre too.", "Densities of states are of both spins, and are converged to about 5%, except beside narrow peaks and in dips. Those at the Fermi level are averaged over about 0.1 eV, so beside a steep edge they take in its tail.", "The rest of the states lies in shells that aren't named, such as most elements' outer s, or in no orbital, as between the atoms. Most metals' empty p shells aren't projected on, so their neighbours' counts and shares take in part of that weight.", "These states are calculated without spin–orbit coupling, which would split Bi 6p and Sn 5p."], "structure": {"cell": {"a": 4.022, "c": 20.097}, "sites": [["Pd", "1a", 0, 0, 0], ["Pd", "2e", 0, 0.5, 0.5], ["Pd", "2g", 0, 0, 0.2022], ["Pd", "2g", 0, 0, 0.4007], ["Pd", "4i", 0, 0.5, 0.1046], ["Pd", "4i", 0, 0.5, 0.3018], ["Sn", "2h", 0.5, 0.5, 0.2046], ["Sn", "2h", 0.5, 0.5, 0.4016], ["Bi", "1c", 0.5, 0.5, 0]], "relaxed_in": "r²SCAN", "starting_structure": "a calculated one from the Alexandria database"}, "values": {"filled_shells": {"Pd 4d": {"electrons_per_atom": 9.4, "centre_eV": -3.0, "lower_mark_eV": -4.9, "upper_mark_eV": -1.3}, "Sn 5s": {"electrons_per_atom": 1.4, "centre_eV": -7.82, "lower_mark_eV": -9.7, "upper_mark_eV": -1.2}, "Sn 5p": {"electrons_per_atom": 2.4, "centre_eV": -4.5, "lower_mark_eV": -6.1, "upper_mark_eV": -1.7}, "Bi 6s": {"electrons_per_atom": 1.7, "centre_eV": -11.49, "lower_mark_eV": -12.9, "upper_mark_eV": -2.5}, "Bi 6p": {"electrons_per_atom": 2.9, "centre_eV": -4.84, "lower_mark_eV": -6.4, "upper_mark_eV": -1.6}}, "states_at_the_fermi_level_per_eV_per_atom": 0.18, "mean_states_per_eV_per_atom_in_ranges_from_the_fermi_level": {"−1.5 to 0 eV": 0.73, "−0.3 to 0 eV": 0.11, "0 to 0.3 eV": 0.27, "0 to 1.5 eV": 0.41}, "shares_at_the_fermi_level_percent": {"Pd 4d": 54, "Sn 5p": 19, "Bi 6p": 12, "Sn 5s": 2, "Bi 6s": 1, "the rest": 11}, "states_at_the_fermi_level_per_eV_per_atom_of_its_element": {"Pd 4d": 0.13, "Sn 5s": 0.021, "Sn 5p": 0.17, "Bi 6s": 0.053, "Bi 6p": 0.43}}, "ground_state": {"method": "r²SCAN", "program": "our DFT code", "energy_above_hull_meV_per_atom": 0, "magnetic_order": "none"}, "notes_on_the_results": {"notes": ["Within 1.5 eV of the Fermi level the density of states, per eV and atom and averaged over about 0.1 eV, is highest (1.63) at the lower end of that range. Within 1.5 eV of the Fermi level it is lowest (0.073) at −0.25 eV."]}, "run_times": {"this_property": ["Our DFT code, r²SCAN single point with density of states (20 atoms, 243 k-points, 1,024-point k-mesh for the density of states): 1.8 min on 16 vCPUs (Intel Xeon)."]}}